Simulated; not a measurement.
{"formula": "CuNiSe2", "space_group": "P-1", "property": "relaxed structure and formation energy", "method": {"name": "r²SCAN", "program": "dft", "known_error": "On compounds other than oxides and halides in our tests, it missed measured formation enthalpies by 0.06 eV per atom and volumes by 1.6% on average. Its competing phases and elements may have used any of our builds. Put on one zero, their energies agreed within 0.13 meV per atom in nine of ten, but about one magnetic run in fifty ended in another state."}, "notes": ["A learned potential took the relaxation's first steps, and DFT finished it. No distortion of lower symmetry was looked for, except any that an order of spins or orbitals brings, so the crystal may be unstable against one.", "The hull is built from a list of measured and predicted phases of these elements, in the same method. Most of those were relaxed by a learned potential and then loosely by DFT, which in a few left the potential's cell as it was.", "In our tests the cohesive energies of 22 transition metals missed by 0.4 eV per atom on average, and a compound carries its elements' errors in proportion.", "The states at the Fermi level are averaged over about 0.1 eV.", "A label such as Se1 counts that element's sites, in the structure's order.", "The formation energy is relative to fcc Cu, ferromagnetic fcc Ni and trigonal Se."], "values": {"formation_energy_eV_per_atom": -0.214, "energy_above_hull_meV_per_atom": 81, "cohesive_energy_eV_per_atom": 3.61, "band_gap_eV": 0.0, "states_at_fermi_level_per_eV_per_atom": 0.56, "unenhanced_sommerfeld_coefficient_mJ_per_K2_per_mol_of_atoms": 1.32, "density_g_per_cm3": 7.0, "volume_Å3_per_atom": 16.63, "magnetic_order": "none", "dimensions_of_bonding": 3, "is_polar": false, "nearest_neighbours_Å": {"Ni–Se": 2.37, "Cu–Se": 2.46}, "neighbours": {"Cu": "5 Se at 2.46 to 2.54 Å, 1 Cu at 2.73 Å and 2 Ni at 2.88 and 2.94 Å", "Ni": "5 Se at 2.37 to 2.45 Å, 2 Cu at 2.88 and 2.94 Å and 1 Ni at 2.90 Å [NiSe₅ square pyramid]", "Se1": "2 Ni at 2.37 and 2.42 Å and 3 Cu (1 at 2.46, 1 at 2.47 and 1 at 2.54 Å)", "Se2": "3 Ni (1 at 2.38, 1 at 2.39 and 1 at 2.45 Å) and 2 Cu at 2.52 and 2.53 Å"}, "lowest_mixture_of_other_formulas": [{"formula": "CuNi2Se4", "space_group": "Fd-3m", "share_of_atoms": 0.875, "formation_energy_eV_per_atom": -0.337, "structure_is_from": "Alexandria"}, {"formula": "Cu", "share_of_atoms": 0.125}], "energy_above_that_mixture_meV_per_atom": 81}, "structure": {"cell": {"a": 4.062, "b": 5.722, "c": 5.96, "alpha": 88.43, "beta": 87.76, "gamma": 73.98}, "sites": [["Cu", "2i", 0.1701, 0.452, 0.2971], ["Ni", "2i", 0.1746, 0.9483, 0.211], ["Se", "2i", 0.2571, 0.7599, 0.5707], ["Se", "2i", 0.2566, 0.2335, 0.9298]], "relaxed_in": "r²SCAN", "before_relaxation": {"source": "a calculated one from the Alexandria database", "space_group": "P-1", "cell": {"a": 4.118, "b": 5.689, "c": 6.004, "alpha": 88.18, "beta": 87.78, "gamma": 73.94}, "sites": [["Cu", "2i", 0.1672, 0.4534, 0.2987], ["Ni", "2i", 0.1649, 0.9414, 0.2049], ["Se", "2i", 0.2595, 0.7618, 0.5714], ["Se", "2i", 0.2631, 0.2366, 0.9319]]}}, "notes_on_the_results": {"notes": ["Through its 5 Se, Cu shares edges with 3 Cu and 2 Ni, and corners with 2 Cu (Cu–Se–Cu 111°) and 8 Ni. Through its 5 Se, Ni shares edges with 2 Cu and 3 Ni, and corners with 8 Cu and 2 Ni (Ni–Se–Ni 114°).", "Another structure of this formula, one from Alexandria in space group P-1 too but with its atoms arranged differently, lies 47 meV per atom below the crystal. That structure has a formation energy of −0.261 eV per atom and 17.8 Å³ per atom, and is listed with 8 atoms in its primitive cell. On its own mesh of k-points, that structure's gap is zero in r²SCAN (a full calculation may find another magnetic order, and a gap that differs by about 1 eV).", "No lower state came from starting with parallel or opposed spins."]}, "run_times": {"relaxation_and_ground_state": ["The learned potential PET-OMat, first guess at the structure, which DFT may not use (8 atoms): 10 s on 4 vCPUs (AMD EPYC).", "r²SCAN single point (8 atoms, 72 k-points, spin-polarised): 37 s on 4 vCPUs (Intel Xeon).", "r²SCAN single point, 13 runs: from 10 s (8 atoms, 384 k-points, light settings) to 1.7 min (16 atoms, 192 k-points, spin-polarised, light settings) on 16 vCPUs (Intel Xeon), summing to 7.6 min.", "r²SCAN relaxation, 2 runs (8 atoms): 24 s (320 k-points, 6 steps) and 29 s (672 k-points, 4 steps) on 16 vCPUs (Intel Xeon).", "r²SCAN single point with band energies (8 atoms, 350 k-points, bands at 772 k-points): 21 s on 16 vCPUs (Intel Xeon).", "Together these used 2.4 vCPU-hours."]}}